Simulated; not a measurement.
{"formula": "K7(P6O18)(NO3)·H2O", "space_group": "P1", "property": "band gap under pressure", "method": {"name": "r²SCAN, from cells of slightly less and more volume with the shape and atoms relaxed, at 0 K", "program": "dft", "known_error": "In our tests of r²SCAN on nine mostly stiff crystals without moments, the gap's dE/d ln V was on average 1.0 eV from the measured one and its dE/dP 7 meV per GPa, though a soft crystal's error per GPa can be many times that."}, "notes": ["The remaining notes are on the crystal's structure and ground state.", "The gap in r²SCAN is typically 20 to 30% too narrow, by our tests."], "caution": "Some of these results are doubtful; see the notes after them.", "structure": {"cell": {"a": 6.528, "b": 9.693, "c": 9.736, "alpha": 75.78, "beta": 73.18, "gamma": 73.64}, "sites": [["K", "1a", 0, 0, 0], ["K", "1a", 0.0392, 0.605, 0.3833], ["K", "1a", 0.5325, 0.2915, 0.2764], ["K", "1a", 0.5677, 0.9016, 0.6722], ["K", "1a", 0.6001, 0.7415, 0.1142], ["K", "1a", 0.7806, 0.4559, 0.8372], ["K", "1a", 0.9422, 0.1798, 0.5723], ["P", "1a", 0.1019, 0.3104, 0.1317], ["P", "1a", 0.1059, 0.754, 0.744], ["P", "1a", 0.2102, 0.5918, 0.0165], ["P", "1a", 0.349, 0.3139, 0.651], ["P", "1a", 0.4636, 0.1523, 0.9228], ["P", "1a", 0.4681, 0.5939, 0.5358], ["N", "1a", 0.1107, 0.9456, 0.3624], ["H", "1a", 0.5111, 0.9724, 0.2898], ["H", "1a", 0.7475, 0.9447, 0.3117], ["O", "1a", 0.0385, 0.7038, 0.0924], ["O", "1a", 0.0936, 0.3362, 0.2779], ["O", "1a", 0.0982, 0.4627, 0.0163], ["O", "1a", 0.1258, 0.9073, 0.723], ["O", "1a", 0.134, 0.3806, 0.6115], ["O", "1a", 0.1745, 0.8724, 0.2633], ["O", "1a", 0.2235, 0.6891, 0.5945], ["O", "1a", 0.2382, 1.0031, 0.3915], ["O", "1a", 0.2734, 0.6533, 0.8442], ["O", "1a", 0.2939, 0.2504, 0.8229], ["O", "1a", 0.3473, 0.2165, 0.0721], ["O", "1a", 0.4222, 0.5304, 0.0616], ["O", "1a", 0.4473, 0.998, 0.9448], ["O", "1a", 0.4712, 0.439, 0.648], ["O", "1a", 0.4774, 0.5711, 0.3882], ["O", "1a", 0.5105, 0.2001, 0.5711], ["O", "1a", 0.6358, 0.6553, 0.5612], ["O", "1a", 0.6656, 0.9614, 0.2379], ["O", "1a", 0.6817, 0.1904, 0.8639], ["O", "1a", 0.8861, 0.7182, 0.8002], ["O", "1a", 0.9134, 0.9631, 0.435], ["O", "1a", 0.9356, 0.2458, 0.1094]], "relaxed_in": "r²SCAN", "starting_structure": "a measured one from the Crystallography Open Database"}, "values": {"gap_slope_with_pressure_meV_per_GPa": 6.2, "gap_slope_with_log_volume_eV": -0.17, "least_direct_gap_slope_with_log_volume_eV": -0.09, "hydrostatic_bulk_modulus_GPa": 28.0}, "ground_state": {"method": "r²SCAN", "program": "dft", "energy_above_hull_meV_per_atom": 12, "band_gap_eV": 4.31, "magnetic_order": "none"}, "notes_on_the_results": {"notes": ["With 2% less and more volume (steps of 0.02 in ln V), and the shape and atoms relaxed, the pressure changes by +0.59 and −0.53 GPa, which is a bulk modulus of 28.0 GPa. Each 1% of volume changes a by 0.32%, b by 0.36% and c by 0.33%, and the angles too.", "The r²SCAN gap changes by +3 meV when squeezed and by −4 meV when stretched, so dE/d ln V is −0.17 eV and dE/dP is 6.2 meV per GPa.", "The least direct gap changes by +1 meV when squeezed and by −2 meV when stretched, so its dE/d ln V is −0.09 eV and its dE/dP is 3.2 meV per GPa.", "A slope of under 1 eV in the volume is within the method's error, so even its sign is unsure."]}, "run_times": {"this_property": ["r²SCAN relaxation in a fixed cell, 9 runs (38 atoms, 90 k-points): from 90 s (4 steps) to 3.7 min (10 steps) on 16 vCPUs (AMD EPYC), summing to 23 min.", "r²SCAN single point with band energies, 3 runs (38 atoms, 18 k-points, bands at 81 k-points): 41 to 47 s each on 16 vCPUs (AMD EPYC), summing to 2.2 min.", "Together these used 6.8 vCPU-hours."]}}